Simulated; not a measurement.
{"formula": "Cd4As2Br3", "space_group": "Pa-3", "property": "the gap and the moments in HISS, a hybrid with two range separations", "method": {"name": "a middle-range hybrid, starting from the crystal as relaxed in r²SCAN+rVV10", "program": "dft", "run_in": "HISS", "in_general": "HISS has exact exchange only at middle range (Lucero et al., 2012). Spin–orbit coupling and zero-point motion are left out. Allowing for those, in our tests it usually beat HSE06 in main-group semiconductors above 1.5 eV (tetrahedral ones mostly within 0.3), copper and silver halides, and wide-gap ionic crystals, though there it stays too narrow. Narrower gaps were too wide, and transition-metal oxides' by up to 3 eV. The DFT code gives the levels and the moments, and our own scripts find the band edges among them.", "caveats": ["The authors of HISS fitted its three parameters partly to the band gaps of a small set of solids, and this crystal may have been among them."]}, "notes": ["The DFT code calculated the crystal as relaxed in r²SCAN+rVV10, with no atom moved, in HISS, which has exact exchange only at middle range, on PBE: at most 36%, where two electrons are 0.8 Å apart, and none where they meet or are far apart."], "values": {"band_gap_by_HISS_in_eV": 2.2, "excess_of_the_least_direct_gap_over_the_band_gap_by_HISS_in_eV": 0}, "structure": {"cell": {"a": 12.62}, "sites": [["Cd", "8c", 0.2186, 0.2186, 0.2186], ["Cd", "24d", 0.0139, 0.7485, 0.4742], ["As", "8c", 0.101, 0.101, 0.101], ["As", "8c", 0.4453, 0.4453, 0.4453], ["Br", "24d", 0.0679, 0.7389, 0.6888]], "relaxed_in": "r²SCAN+rVV10", "starting_structure": "a measured one from the Crystallography Open Database"}, "notes_on_the_results": {"notes": ["Band gap (HISS): 2.20 eV, direct, at Γ. r²SCAN+rVV10's own gap is 1.45 eV, and direct."]}, "run_times": {"this_calculation": ["HISS single point (72 atoms, 4 k-points): 16 min on 32 vCPUs (Intel Xeon)."]}}